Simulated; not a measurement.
{"formula": "AgCuAl2Te4", "space_group": "I-42m", "property": "point defect", "of": {"defect": "Cu vacancy"}, "method": {"name": "DD-RSH-CAM supercell at one k-point, with the atoms held where r²SCAN+rVV10 left them after a search in PBEsol, and corrected for its size", "program": "VASP 6.6.1, with our DFT code for the band gap and the permittivities, and pydefect 0.10.1 for the correction"}, "notes": ["Charges from +1 to −1 were calculated, in a supercell of 48 atoms whose images lie 11.4 Å apart. There, at one mean-value k-point, away from Γ, VASP relaxed six defect structures with PBEsol, and then, with r²SCAN+rVV10, the best at each charge that the defect held. A relaxation stops, often at its first step in the second functional, once it is predicted to gain under 4 meV more in the first or 8 meV in the second, and that gain is counted. One that runs out of steps may have up to 50 meV left. The size correction (after Kumagai and Oba) uses a static permittivity of 9.5 to 10.0 by axis.", "A shallow level's depth isn't the hybrid's own, since the model takes its mass and permittivity from the study in r²SCAN.", "The remaining notes are on the crystal's structure and ground state.", "r²SCAN+rVV10 puts Cu's and Ag's filled d levels too high, so such a compound's gap is typically 0.6 to 1.1 eV too narrow, and can close.", "With spin–orbit coupling a gap in r²SCAN+rVV10 is usually too narrow, so it needn't be nearer the real one than the gap without."], "caution": "Some of these results are doubtful; see the notes after them.", "values": {"host_band_gap_eV": 1.8, "stable_charges": [0, -1], "transition_levels": [{"charges": "0/-1", "above_valence_band_eV": 0.07, "below_conduction_band_eV": 1.73, "kind": "shallow acceptor"}]}, "structure": {"cell": {"a": 6.072, "c": 12.382}, "sites": [["Ag", "2a", 0, 0, 0], ["Cu", "2b", 0, 0, 0.5], ["Al", "4d", 0, 0.5, 0.25], ["Te", "8i", 0.2368, 0.2368, 0.3747]], "relaxed_in": "r²SCAN+rVV10", "starting_structure": "a calculated one from the Alexandria database"}, "ground_state": {"method": "r²SCAN+rVV10", "program": "our DFT code", "energy_above_hull_meV_per_atom": 22, "magnetic_order": "none"}, "notes_on_the_results": {"notes": ["VASP then ran DD-RSH-CAM on two of the defect's structures and on the perfect cell, with the atoms held. Those are the states that were stable in r²SCAN or might become so, and the hybrid hasn't tested any other charge. The valence-band top is the perfect cell's highest level, moved by r²SCAN's step from its k-point to the true top, and the gap of 1.8 eV is DD-RSH-CAM's by our DFT code. These values leave out spin–orbit coupling, which narrows the ground state's gap by 0.17 eV. DD-RSH-CAM's share of exact exchange falls from 100% at short range to 12% at long range, which is the inverse of the crystal's electronic permittivity, and is half way between at 0.4 Å. In our tests DD-RSH-CAM gives Cu₂O its measured gap, but makes those of CuCl, CuBr and CuI 0.5 to 0.8 eV too wide.", "As the Fermi level rises through the gap, the defect's charge goes from 0 to −1. (0/−1) is shallow: no deeper state of its hole was found, and a hydrogen-like model with a calculated band mass of 0.5 free-electron masses binds it by roughly 0.069 eV. No positive state was found to be stable in the gap.", "Counting from the valence-band top, the study from r²SCAN+rVV10's energies, in HSE06's gap of 1.5 eV, has (0/−1) shallow, about 0.069 eV from the valence-band top by a hydrogen-like model.", "At a charge of −1, its 4 nearest Te (at first 2.56 Å away) move about 0.1 Å inwards.", "In DD-RSH-CAM some of the charge is in a band at a charge of 0, so that state is left out.", "These further numbers aren't settled. A state at a charge of 0 isn't counted, since some of the charge is in a band. If it is counted, then by DD-RSH-CAM's own states, at 0 and −1, (0/−1) lies 0.14 eV above the valence-band top. The energy of so spread a hole depends on the cell. At its one k-point, the perfect crystal's highest filled level lies 0.26 eV below the valence-band top, and the hole gains up to 0.20 eV by exchange with itself."], "on_the_method": {"known_error": "This sort of defect wasn't checked systematically, but donors' levels deeper than 0.1 eV were 0.4 eV from measured ones on average, and anion vacancies' 0.2 eV."}}, "run_times": {"this_property": ["Our DFT code, r²SCAN DFPT permittivity and Born charges with their ground state (8 atoms, 5×5×5 k-mesh, 9×9×9 k-mesh for the density and further k-points of its own for the field's response): 2.3 min on 16 vCPUs (AMD EPYC).", "Our DFT code, RPA@r²SCAN dielectric matrix at one q-point with its ground state (8 atoms, 4 k-points, 952 empty bands, 150 eV screening cutoff): 23 s on 16 vCPUs (AMD EPYC).", "Our DFT code, DD-RSH-CAM single point (8 atoms, 75 k-points): 55 s on 16 vCPUs (AMD EPYC).", "Our DFT code, DD-RSH-CAM's screened stand-in single point with band energies (8 atoms, 75 k-points, bands at 3 k-points): 91 s on 16 vCPUs (AMD EPYC).", "Our DFT code, r²SCAN single point, 2 runs (8 atoms): 7 s (36 k-points) and 14 s (200 k-points) on 4 vCPUs (AMD EPYC).", "Our DFT code, r²SCAN single point with band energies, 2 runs (8 atoms, 36 k-points): 10 s (bands at 14 k-points) and 15 s (bands at 49 k-points) on 4 vCPUs (AMD EPYC).", "Our DFT code, HSE06 single point with band energies (8 atoms, 75 k-points, bands at 3 k-points): 83 s on 16 vCPUs (AMD EPYC).", "Our DFT code, r²SCAN single point with band energies (8 atoms, 75 k-points, bands at 4 k-points): 8 s on 4 vCPUs (AMD EPYC).", "Our DFT code, r²SCAN DFPT Γ-point phonons, permittivity and Born charges with their ground state (8 atoms, 5×5×5 k-mesh, 9×9×9 k-mesh for the density and further k-points of its own for the field's response): 2.0 min on 16 vCPUs (AMD EPYC).", "pydefect, finite-size charge corrections, 6 runs: 2 to 3 s each on 4 vCPUs (AMD EPYC), summing to 13 s.", "Its runs, timed or not, include those on the perfect crystal, and the semilocal search for the defect's structures."]}}